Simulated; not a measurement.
{"formula": "Cd2Nb2O7", "space_group": "Ima2", "property": "band gap under pressure", "method": {"name": "r²SCAN, from cells of slightly less and more volume with the shape and atoms relaxed, at 0 K", "program": "dft", "known_error": "In our tests of r²SCAN on nine mostly stiff crystals without moments, the gap's dE/d ln V was on average 1.0 eV from the measured one and its dE/dP 7 meV per GPa, though a soft crystal's error per GPa can be many times that."}, "notes": ["The remaining notes are on the crystal's structure and ground state.", "The gap in r²SCAN is typically 20 to 30% too narrow, by our tests."], "caution": "Some of these results are doubtful; see the notes after them.", "structure": {"cell": {"a": 7.332, "b": 10.405, "c": 7.381}, "sites": [["Cd", "4a", 0, 0, 0], ["Cd", "4b", 0.25, 0.2437, 0.2443], ["Nb", "4a", 0, 0, 0.4999], ["Nb", "4b", 0.25, 0.7437, 0.7538], ["O", "4b", 0.25, 0.0668, 0.4789], ["O", "4b", 0.25, 0.1256, 0.9878], ["O", "4b", 0.25, 0.6802, 0.4856], ["O", "8c", 0.0542, 0.6244, 0.7892], ["O", "8c", 0.0589, 0.6268, 0.1746]], "relaxed_in": "r²SCAN", "starting_structure": "a calculated one from the Materials Project"}, "values": {"gap_slope_with_pressure_meV_per_GPa": 10.9, "gap_slope_with_log_volume_eV": -1.56, "least_direct_gap_slope_with_log_volume_eV": null, "hydrostatic_bulk_modulus_GPa": 143}, "ground_state": {"method": "r²SCAN", "program": "dft", "energy_above_hull_meV_per_atom": 11, "band_gap_eV": 2.58, "magnetic_order": "none"}, "notes_on_the_results": {"notes": ["With 2% less and more volume (steps of 0.02 in ln V), and the shape and atoms relaxed, the pressure changes by +3.07 and −2.67 GPa, which is a bulk modulus of 143 GPa. Each 1% of volume changes a by 0.24%, b by 0.31% and c by 0.46%.", "The r²SCAN gap changes by +28 meV when squeezed and by −34 meV when stretched, so dE/d ln V is −1.56 eV and dE/dP is 10.9 meV per GPa.", "The least direct gap changes by +13 meV when squeezed and by −28 meV when stretched. Those make no single slope. The squeezed side alone gives a dE/d ln V of −0.66 eV and the stretched side −1.41, and neither counts as a result.", "Its elastic constants didn't settle whether the structure is mechanically stable, and these results are for it with its symmetry kept."]}, "run_times": {"this_property": ["r²SCAN relaxation in a fixed cell, 6 runs (22 atoms, 5×5×5 k-mesh): from 22 s (2 steps) to 59 s (5 steps) on 16 vCPUs, summing to 4.3 min.", "r²SCAN single point with band energies, 3 runs (22 atoms, bands at 20 k-points): from 28 s (3×3×3 k-mesh) to 44 s (45 k-points) on 4 vCPUs (Intel Xeon), summing to 1.7 min.", "Together these used 75 vCPU-minutes."]}}